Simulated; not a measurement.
{"formula": "VAu3", "space_group": "P4/mmm", "property": "electric field gradients and quadrupole couplings", "method": {"name": "r²SCAN", "program": "dft", "known_error": "These runs use the DFT code's usual PAW data, as the ground state did."}, "notes": ["The gradients are for atoms at rest. Vzz is the tensor's principal value of largest size. A coupling is the size of eQVzz/h, for the isotope's tabulated quadrupole moment Q (Stone, IAEA, INDC(NDS)-0833, 2021). A site's number counts its element's sites in the structure's order.", "Spin–orbit coupling is left out, which can move the gradients at and beside Au. In our tests it moved some heavy elements' by next to nothing, and Bi's in Bi₂Se₃ by over half.", "The gradients are those of the magnetic state, whose order, uneven filling of the orbitals or slight distortion can give a site a gradient or an asymmetry that the structure's symmetry forbids. Where it makes a site's atoms differ, the largest is given. An NQR line leaves out the hyperfine field of that order, which would split it.", "The remaining notes are on the crystal's structure and ground state.", "r²SCAN can give a metal moments that are too large, or that the real one lacks, and can choose the wrong order."], "caution": "Some of these results are doubtful; see the notes after them.", "values": {"sites": {"V": {"Vzz_1e21_V_per_m2": -0.87, "asymmetry": 0.0, "isotope": "51V", "quadrupole_coupling_size_MHz": 1.1, "highest_NQR_line_MHz": 0.235}, "Au1": {"Vzz_1e21_V_per_m2": 9.81, "asymmetry": 0.0, "Vzz_axis": "along c", "isotope": "197Au", "quadrupole_coupling_size_MHz": 130, "highest_NQR_line_MHz": 64.9}, "Au2": {"Vzz_1e21_V_per_m2": -3.5, "asymmetry": 0.0, "Vzz_axis": "along c", "isotope": "197Au", "quadrupole_coupling_size_MHz": 46.3, "highest_NQR_line_MHz": 23.1}}}, "structure": {"cell": {"a": 2.905, "c": 7.985}, "sites": [["V", "1a", 0, 0, 0], ["Au", "1b", 0, 0, 0.5], ["Au", "2h", 0.5, 0.5, 0.2337]], "relaxed_in": "r²SCAN", "starting_structure": "a calculated one from the Alexandria database"}, "ground_state": {"method": "r²SCAN", "program": "dft", "energy_above_hull_meV_per_atom": 0, "magnetic_order": "antiferromagnetic"}, "notes_on_the_results": {"notes": ["By Löwdin's projections in the DFT code, Au1's d orbitals hold 9.78 electrons, and dxy + dx²−y² − (dxz + dyz)/2 − dz² is 0.00, with z along the axis of Vzz; Au2's d orbitals hold 9.67 electrons, and dxy + dx²−y² − (dxz + dyz)/2 − dz² is +0.02, with z along the axis of Vzz. These counts move charge from anions to cations, so they compare only between sites with like neighbours, and to about 0.03 electron. A positive imbalance makes Vzz more positive, but uneven p orbitals, which aren't counted, often outweigh it.", "The gradient at Au1 and Au2 is less sure than the known error says. Those of linear gold(I) were 11 to 38% too small, and those of square-planar gold(III) up to 1.9 mm/s off, most of all where the measured one is near zero.", "At V, a coarser mesh of k-points may change the gradient by up to a quarter, or by 0.04 × 10²¹ V/m² where it is small."]}, "run_times": {"this_property": ["r²SCAN single point with electric field gradients (8 atoms, 2,744 k-points, spin-polarised): 1.8 min on 16 vCPUs (Intel Xeon).", "r²SCAN single point with electric field gradients on a coarser k-mesh as a check (8 atoms, 1,352 k-points, spin-polarised): 90 s on 4 vCPUs (Intel Xeon).", "r²SCAN single point (8 atoms, 648 k-points, spin-polarised): 50 s on 4 vCPUs (AMD EPYC).", "Together these used 37 vCPU-minutes."]}}